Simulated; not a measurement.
{"series": "Capture at the levels of C_Si in α-quartz SiO₂", "what_changes": "the charge", "about": "These values are gathered from the members' own records, and the series may have further members that aren't given here. A pair of members is compared in the methods that have both. The methods disagree on it if two put it in opposite orders, each by more than any stated margin, and it's otherwise too close to tell if one is within that margin. Signs are counted likewise. A percentage is null where the mean size is within the margin. Agreement between methods doesn't show that they're right.", "quantities": [{"quantity": "the level above the valence band, in eV", "methods_and_checks": ["DFT, in supercells of 120 to 224 sites, with the screened hybrid HSE06, r²SCAN with 1/ε∞ of exact exchange (DD-r²SCAN), the middle-range hybrid HISS and plain r²SCAN. Each has its own band edges and its own curves, along the line between the two charges' minima. A small v is a vacancy. HSE06's levels passed their lab check, missing 55 measured ones, mostly in Si, Ge and GaN, by 0.13 eV on average (10% of the gap), while HISS's and r²SCAN's failed it. HSE06's differences within a host missed by 0.14 eV, nearly their own mean size, its only three in oxides were about 0.4 eV too shallow, and no gate oxide or silicon nitride was checked."], "members": [{"member": "(+1/0)", "note": "Its own record has further notes.", "HSE06": 0.82, "DD-r²SCAN": 2.67, "HISS": 1.46, "r²SCAN": 0.08}, {"member": "(-1/-2)", "note": "-1 is never the stable charge. Its own record has further notes. In C_Si(-1), C has left its site. In C_Si(-2), C has left its site. The search for starts, in HSE06 or r²SCAN, met a state well under its own lowest C_Si(-2), at this charge or another, in which the host had rearranged further or another defect had formed. That state wasn't taken as a start."}]}, {"quantity": "the mean of the two charges' relaxation energies, in eV", "methods_and_checks": ["DFT, in supercells of 120 to 224 sites, with the screened hybrid HSE06, r²SCAN with 1/ε∞ of exact exchange (DD-r²SCAN), the middle-range hybrid HISS and plain r²SCAN. Each has its own band edges and its own curves, along the line between the two charges' minima. A small v is a vacancy. These missed their lab check: 20 in HSE06, mostly in GaN, were too large by 0.17 eV on average (53% of their mean), as an offset and not a factor, though changes within a host were good to 28%."], "members": [{"member": "(+1/0)", "note": "Its own record has further notes. HSE06's, HISS's and r²SCAN's rest on an extended curve.", "HSE06": 2.54, "DD-r²SCAN": 2.81, "HISS": 2.92}, {"member": "(-1/-2)", "note": "-1 is never the stable charge. Its own record has further notes. In C_Si(-1), C has left its site. In C_Si(-2), C has left its site."}]}]}